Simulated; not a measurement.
{"material": "amorphous Hf₀.₆Si₀.₄O₂ on 4H-SiC", "family": "amorphous insulators on GaN and silicon carbide", "design": {"channel": "4H-SiC", "host": "Hf", "guest": "Si", "share": 0.4, "nitrogen": 0}, "what": "one cell of amorphous Hf₀.₆Si₀.₄O₂", "formula": "Hf21O70Si14", "method": "Quenched from the melt with the learned potential PET-MAD, which also gave the vibrations, and relaxed with its cell in r²SCAN (our DFT code). The gap with vibrations is from one snapshot, so its difference from the gap at rest is noisy. A gap is at Γ. It passes over one filled level for every 20 anions, and up to as many empty ones that are spread over fewer than ten atoms. The optical permittivity is from r²SCAN in VASP.", "check_against_measurements": {"summary": "Barriers for holes were compared with 18 photoemission values from three groups, mostly of simple oxides on GaN. A change of insulator within one group's values was 0.63 eV off, against 1.03 eV for predicting no change, but among the metal oxides alone it was hardly better than predicting no change. Barriers for electrons failed the same check (1.6 eV off, no better than no change), and oxynitrides, the interface's own dipole and the other properties are unchecked.", "properties": {"barrier for holes": {"bar": "missed, with an error in a change of 0.63 eV, where 0.5 was allowed and predicting no change gives 1.03", "least_change_taken_as_resolved": "0.65 eV"}}, "failed": {"barrier for electrons": "an error in a change of 1.63 eV, against a bar of 0.50 and 1.60 for predicting no change"}}, "caveats": ["The hybrid's gaps of these glasses can miss those of real films by about 2 eV either way. Silica's is 9.9 eV against a measured 8.9 (Afanas'ev and Stesmans, 2000), and MgO's barriers on GaN are 2.3 eV for holes and 0.1 for electrons, against a measured 1.2 and 2.8 (Supardan and colleagues, 2019)."], "caution": "Some of these results are doubtful; see the notes after them.", "quench_ps": 13.8, "partly_crystallised": false, "density_g_cm3": 6.042, "optical_permittivity_zz": 3.193, "gap_ev": {"r2scan": 5.042, "hse06": 6.182, "dielectric_dependent_pbe0": 7.584, "dielectric_dependent_pbe0_with_vibrations": 7.443}, "cations": {"Hf": {"anions_around": 6.143, "median_bond_angstrom": 2.113}, "Si": {"anions_around": 4.0, "median_bond_angstrom": 1.627}}, "largest_force_left_ev_angstrom": 0.032, "structure_from_learned_potential": {"lattice_angstrom": [[11.315, 0.0, 0.0], [0.0, 11.315, 0.0], [0.0, 0.0, 11.315]], "sites_fractional": [["Hf", 0.1609, 0.2907, 0.6243], ["O", 0.9059, 0.8597, 0.7208], ["Hf", 0.2777, 0.8157, 0.0347], ["Si", 0.0299, 0.3271, 0.8722], ["Hf", 0.748, 0.67, 0.4292], ["O", 0.3534, 0.183, 0.5301], ["O", 0.0964, 0.208, 0.9145], ["Si", 0.8526, 0.7639, 0.8137], ["Si", 0.1603, 0.9555, 0.3948], ["O", 0.6127, 0.6448, 0.5504], ["Si", 0.0334, 0.693, 0.1493], ["O", 0.5726, 0.3288, 0.1913], ["O", 0.5256, 0.1741, 0.6919], ["O", 0.714, 0.1463, 0.8062], ["O", 0.4886, 0.554, 0.2292], ["O", 0.0944, 0.2514, 0.1976], ["O", 0.6277, 0.7056, 0.0445], ["Hf", 0.3834, 0.0725, 0.1032], ["O", 0.1107, 0.6166, 0.2499], ["O", 0.2403, 0.9848, 0.0147], ["O", 0.3413, 0.6931, 0.1532], ["Hf", 0.1995, 0.2864, 0.0658], ["O", 0.6889, 0.7284, 0.2719], ["Hf", 0.6209, 0.59, 0.9004], ["Hf", 0.2958, 0.2035, 0.3611], ["O", 0.5413, 0.1301, 0.0524], ["Si", 0.4183, 0.9457, 0.3961], ["O", 0.4345, 0.8918, 0.1101], ["O", 0.2556, 0.4463, 0.0994], ["O", 0.7443, 0.3139, 0.624], ["O", 0.7721, 0.497, 0.9212], ["O", 0.0468, 0.0165, 0.4633], ["O", 0.9225, 0.6096, 0.1003], ["O", 0.9739, 0.3457, 0.586], ["Hf", 0.9533, 0.5032, 0.6801], ["O", 0.7135, 0.0006, 0.3569], ["O", 0.4704, 0.4598, 0.5214], ["Si", 0.3361, 0.4718, 0.4757], ["Hf", 0.7238, 0.3179, 0.8272], ["O", 0.7134, 0.1711, 0.2105], ["O", 0.0649, 0.6016, 0.5963], ["O", 0.3243, 0.2215, 0.1845], ["Hf", 0.5117, 0.7479, 0.1919], ["Hf", 0.8663, 0.4512, 0.0659], ["O", 0.5202, 0.9714, 0.4936], ["Hf", 0.5914, 0.785, 0.665], ["O", 0.1188, 0.1216, 0.6918], ["O", 0.4985, 0.6526, 0.7842], ["Hf", 0.0133, 0.9905, 0.6406], ["O", 0.2486, 0.663, 0.7426], ["O", 0.9196, 0.675, 0.4139], ["O", 0.9035, 0.127, 0.621], ["O", 0.4575, 0.8215, 0.3393], ["Si", 0.6636, 0.9721, 0.4843], ["Si", 0.774, 0.0377, 0.2344], ["O", 0.2893, 0.9485, 0.4604], ["O", 0.2737, 0.5939, 0.4186], ["O", 0.357, 0.7944, 0.888], ["O", 0.9541, 0.6549, 0.7974], ["O", 0.7126, 0.4887, 0.171], ["Si", 0.3734, 0.7264, 0.7642], ["O", 0.1391, 0.829, 0.3369], ["O", 0.7189, 0.2885, 0.0097], ["O", 0.8913, 0.3585, 0.2182], ["Si", 0.5706, 0.4711, 0.146], ["Hf", 0.0989, 0.7482, 0.7242], ["O", 0.8516, 0.2437, 0.4207], ["O", 0.3128, 0.1793, 0.9705], ["O", 0.9486, 0.7997, 0.1922], ["O", 0.8977, 0.3318, 0.8158], ["O", 0.736, 0.9443, 0.1357], ["Hf", 0.0187, 0.1718, 0.3269], ["O", 0.0932, 0.8225, 0.5665], ["Hf", 0.749, 0.3472, 0.3042], ["Hf", 0.7925, 0.7809, 0.1121], ["O", 0.418, 0.8009, 0.6518], ["Hf", 0.2203, 0.0775, 0.8418], ["O", 0.4135, 0.0569, 0.3015], ["Hf", 0.2874, 0.5453, 0.2338], ["O", 0.6106, 0.9443, 0.7379], ["O", 0.8493, 0.8032, 0.9488], ["O", 0.8052, 0.5475, 0.6107], ["Si", 0.863, 0.2512, 0.5675], ["O", 0.3499, 0.033, 0.7335], ["O", 0.248, 0.4295, 0.5758], ["Si", 0.6357, 0.0806, 0.708], ["O", 0.3253, 0.3902, 0.352], ["O", 0.1393, 0.2445, 0.4463], ["O", 0.7087, 0.8394, 0.5211], ["O", 0.9111, 0.062, 0.2446], ["O", 0.1227, 0.7313, 0.0452], ["O", 0.7188, 0.7145, 0.7841], ["O", 0.2967, 0.2457, 0.7399], ["Hf", 0.634, 0.4711, 0.5881], ["O", 0.1753, 0.0661, 0.3003], ["O", 0.5341, 0.4804, 0.01], ["Hf", 0.0923, 0.6875, 0.434], ["O", 0.6133, 0.4446, 0.7656], ["O", 0.6971, 0.0749, 0.5759], ["O", 0.7117, 0.4787, 0.4126], ["Si", 0.6308, 0.2237, 0.1016], ["O", 0.025, 0.3963, 0.9983], ["O", 0.125, 0.9153, 0.7857], ["Si", 0.3859, 0.156, 0.6692], ["O", 0.0992, 0.3977, 0.7686]]}, "structure_after_r2scan": {"lattice_angstrom": [[11.379, 0.403, -0.004], [0.403, 11.341, 0.086], [-0.004, 0.086, 11.219]], "sites_fractional": [["Hf", 0.1557, 0.2849, 0.6156], ["O", 0.9085, 0.8611, 0.7267], ["Hf", 0.2701, 0.8199, 0.0374], ["Si", 0.0286, 0.3196, 0.8744], ["Hf", 0.7531, 0.6651, 0.4372], ["O", 0.3272, 0.1828, 0.5258], ["O", 0.1105, 0.2072, 0.9216], ["Si", 0.8501, 0.7657, 0.8141], ["Si", 0.1604, 0.9624, 0.3933], ["O", 0.6038, 0.6476, 0.5497], ["Si", 0.0332, 0.6944, 0.1451], ["O", 0.5701, 0.3288, 0.1907], ["O", 0.5154, 0.1719, 0.6696], ["O", 0.6953, 0.1479, 0.8037], ["O", 0.4909, 0.551, 0.2297], ["O", 0.1241, 0.2704, 0.2049], ["O", 0.6312, 0.7046, 0.0471], ["Hf", 0.3916, 0.0651, 0.1019], ["O", 0.1141, 0.6199, 0.2479], ["O", 0.2355, 0.9909, 0.0235], ["O", 0.3382, 0.6962, 0.1574], ["Hf", 0.2162, 0.2935, 0.0584], ["O", 0.6905, 0.7242, 0.2737], ["Hf", 0.63, 0.595, 0.9002], ["Hf", 0.2809, 0.2089, 0.3459], ["O", 0.5494, 0.1192, 0.0649], ["Si", 0.4187, 0.9426, 0.3964], ["O", 0.4349, 0.8838, 0.106], ["O", 0.2658, 0.4522, 0.0927], ["O", 0.7419, 0.3185, 0.6268], ["O", 0.7825, 0.491, 0.9257], ["O", 0.0512, 0.0273, 0.4683], ["O", 0.9271, 0.6076, 0.1051], ["O", 0.9674, 0.3468, 0.5893], ["Hf", 0.9557, 0.5126, 0.6733], ["O", 0.7393, 0.9885, 0.3631], ["O", 0.4636, 0.4579, 0.5266], ["Si", 0.3292, 0.4689, 0.4787], ["Hf", 0.7254, 0.3124, 0.8309], ["O", 0.7136, 0.169, 0.2221], ["O", 0.0673, 0.6056, 0.5964], ["O", 0.3399, 0.2242, 0.1766], ["Hf", 0.5109, 0.7396, 0.1942], ["Hf", 0.8756, 0.4528, 0.0721], ["O", 0.5279, 0.9671, 0.4857], ["Hf", 0.5844, 0.789, 0.664], ["O", 0.1151, 0.1234, 0.6955], ["O", 0.5005, 0.6672, 0.7917], ["Hf", 0.0157, 0.9944, 0.6438], ["O", 0.2536, 0.665, 0.7426], ["O", 0.922, 0.6751, 0.4119], ["O", 0.8976, 0.1298, 0.6307], ["O", 0.4583, 0.8163, 0.3415], ["Si", 0.6721, 0.9653, 0.484], ["Si", 0.7884, 0.0363, 0.2386], ["O", 0.2898, 0.9478, 0.4594], ["O", 0.2691, 0.5954, 0.4203], ["O", 0.343, 0.8066, 0.8849], ["O", 0.9533, 0.6519, 0.7979], ["O", 0.7147, 0.4783, 0.1704], ["Si", 0.3692, 0.7351, 0.7636], ["O", 0.1374, 0.837, 0.3382], ["O", 0.7102, 0.2785, 0.0105], ["O", 0.8969, 0.3377, 0.2205], ["Si", 0.5728, 0.4683, 0.1425], ["Hf", 0.0958, 0.7473, 0.728], ["O", 0.852, 0.244, 0.4243], ["O", 0.3265, 0.1707, 0.9642], ["O", 0.9447, 0.8005, 0.1913], ["O", 0.8975, 0.2981, 0.8334], ["O", 0.7446, 0.9516, 0.1378], ["Hf", 0.0137, 0.1921, 0.3121], ["O", 0.0889, 0.8233, 0.5689], ["Hf", 0.7458, 0.3422, 0.3043], ["Hf", 0.7876, 0.7833, 0.1172], ["O", 0.4107, 0.8065, 0.6482], ["Hf", 0.2239, 0.0724, 0.843], ["O", 0.4077, 0.0527, 0.2992], ["Hf", 0.2895, 0.5458, 0.2313], ["O", 0.6037, 0.9457, 0.7369], ["O", 0.8422, 0.7993, 0.951], ["O", 0.8056, 0.5542, 0.5976], ["Si", 0.8628, 0.2552, 0.5713], ["O", 0.3518, 0.0299, 0.7289], ["O", 0.2388, 0.4246, 0.5737], ["Si", 0.6283, 0.0799, 0.703], ["O", 0.3237, 0.391, 0.3521], ["O", 0.1238, 0.2545, 0.4372], ["O", 0.7139, 0.8302, 0.5272], ["O", 0.9216, 0.0682, 0.24], ["O", 0.1198, 0.7346, 0.0404], ["O", 0.721, 0.7167, 0.7813], ["O", 0.2889, 0.2423, 0.7392], ["Hf", 0.6267, 0.4753, 0.5865], ["O", 0.1713, 0.0707, 0.2948], ["O", 0.5398, 0.4881, 0.0059], ["Hf", 0.093, 0.695, 0.4327], ["O", 0.6219, 0.456, 0.7682], ["O", 0.6988, 0.067, 0.5753], ["O", 0.7065, 0.4733, 0.4128], ["Si", 0.6299, 0.2168, 0.1068], ["O", 0.0296, 0.3956, 0.9974], ["O", 0.1259, 0.9134, 0.7865], ["Si", 0.3773, 0.153, 0.6623], ["O", 0.085, 0.3942, 0.7673]]}, "notes_on_the_results": {"known_limit": "Against 12 measured cases on GaN and SiC, ten of this method's conduction edges were within about 0.8 eV, as often high as low. MgO's was about 3 eV too low, and that of an oxide of Al and Ti 1.5 eV too high. So a change in the barrier for electrons between insulators was no better than predicting none. "}, "run_times": ["r²SCAN and HSE06 on the channel's crystal in our DFT code (8 atoms): 8 s on 16 vCPUs (Intel Xeon).", "melt, quench and vibrations of the glass with PET-MAD, 6 runs (105 atoms): 1,187 to 1,259 s each on 4 vCPUs (Intel Xeon).", "r²SCAN relaxation of the glass in our DFT code, 6 runs (105 atoms): 178 to 429 s each on 16 vCPUs (AMD EPYC, Intel Xeon).", "levels of the glass in our DFT code, once with HSE06 and twice with dielectric-dependent PBE0, 6 runs (105 atoms): 356 to 573 s each on 16 vCPUs (AMD EPYC, Intel Xeon).", "melt and quench of the insulator on the channel with PET-MAD, 10 runs (279 atoms): 762 to 1,718 s each on 16 vCPUs (AMD EPYC, Intel Xeon).", "r²SCAN relaxation of the stack in our DFT code, 10 runs (375 atoms): 194 to 425 s each on 16 vCPUs (AMD EPYC, Intel Xeon)."]}